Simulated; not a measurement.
{"formula": "Hf3In4", "space_group": "P4/mbm", "property": "plasma frequency and Fermi velocity", "method": {"name": "r²SCAN", "program": "The DFT code and BoltzTraP2 26.3.1", "known_error": "In our tests on 28 metals, its plasma frequencies missed the measured ones by 13% in the median and were mostly too high, most of all in the magnets Fe and FeSn, at 1.7 and 2.6 times the measured."}, "notes": ["BoltzTraP2 interpolated the bands from 450 irreducible k-points. The sums over the Fermi surface are at 300 K, without spin–orbit coupling. The plasma frequency is Drude's, unscreened. All electrons are taken to have one mean free path λ, which isn't calculated. Correlations that make electrons heavier are left out."], "structure": {"cell": {"a": 10.217, "c": 3.114}, "sites": [["Hf", "2c", 0, 0.5, 0.5], ["Hf", "4g", 0.1899, 0.6899, 0], ["In", "8j", 0.0481, 0.2061, 0.5]], "relaxed_in": "r²SCAN", "starting_structure": "a calculated one from the Materials Project"}, "values": {"plasma_frequency_eV": 2.18, "rms_fermi_velocity_1e5_m_per_s": 2.36, "resistivity_times_mean_free_path_1e-16_ohm_m2": 27.7, "lowest_plasma_frequency_eV": 2.01, "highest_plasma_frequency_eV": 2.47, "resistivity_times_mean_free_path_along_best_axis_1e-16_ohm_m2": 24.1, "resistivity_times_mean_free_path_along_worst_axis_1e-16_ohm_m2": 30.0}, "ground_state": {"method": "r²SCAN", "program": "dft", "energy_above_hull_meV_per_atom": 132, "magnetic_order": "none"}, "notes_on_the_results": {"notes": ["The plasma frequency is 2.01 eV in the ab plane and 2.47 along c, with a root mean square of 2.18. On their own k-mesh, these sums have 0.75 states per eV and atom at the Fermi level.", "The resistivity times λ is 30.0 × 10⁻¹⁶ Ω m² in the ab plane and 24.1 along c, with a harmonic mean of 27.7."]}, "run_times": {"this_property": ["r²SCAN single point with band energies, 7 runs (14 atoms, 144 k-points): from 15 s (bands at 42 k-points) to 55 s (bands at 450 k-points) on 16 vCPUs (AMD EPYC), summing to 4.1 min.", "BoltzTraP2, band interpolation and Boltzmann transport, 4 runs (14 atoms, 10 bands): from 4 s (42 irreducible k-points) to 7 s (450 irreducible k-points) on 4 vCPUs (AMD EPYC), summing to 19 s.", "Together these used 67 vCPU-minutes."]}}